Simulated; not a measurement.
{"formula": "La3YNi2", "space_group": "C2/m", "property": "plasma frequency and Fermi velocity", "method": {"name": "r²SCAN", "program": "The DFT code and BoltzTraP2 26.3.1", "known_error": "In our tests on 28 metals, its plasma frequencies missed the measured ones by 13% in the median and were mostly too high, most of all in the magnets Fe and FeSn, at 1.7 and 2.6 times the measured."}, "notes": ["BoltzTraP2 interpolated the bands from 1224 irreducible k-points. The sums over the Fermi surface are at 300 K, without spin–orbit coupling. The plasma frequency is Drude's, unscreened. All electrons are taken to have one mean free path λ, which isn't calculated. Correlations that make electrons heavier are left out.", "These are the figures of the magnetic order that is given, and can change much with that order."], "caution": "The crystal's structure or ground state is in some doubt; see the notes after the results.", "structure": {"cell": {"a": 16.721, "b": 4.059, "c": 12.078, "beta": 125.42}, "sites": [["La", "4i", 0.0863, 0, 0.4561], ["La", "4i", 0.092, 0, 0.94], ["La", "4i", 0.3451, 0, 0.7433], ["Y", "4i", 0.3385, 0, 0.2441], ["Ni", "4i", 0.2661, 0, 0.4375], ["Ni", "4i", 0.2669, 0, 0.9488]], "relaxed_in": "r²SCAN", "starting_structure": "a calculated one from the Alexandria database"}, "values": {"plasma_frequency_eV": 2.08, "rms_fermi_velocity_1e5_m_per_s": 2.33, "resistivity_times_mean_free_path_1e-16_ohm_m2": 29.1, "lowest_plasma_frequency_eV": 1.38, "highest_plasma_frequency_eV": 2.84, "resistivity_times_mean_free_path_along_best_axis_1e-16_ohm_m2": 17.3, "resistivity_times_mean_free_path_along_worst_axis_1e-16_ohm_m2": 52.6, "spin_polarisation_of_current_percent": -2}, "ground_state": {"method": "r²SCAN", "program": "dft", "energy_above_hull_meV_per_atom": 25, "magnetic_order": "ferromagnetic", "kind_of_order_is_decided_in_this_method": false}, "notes_on_the_results": {"notes": ["The plasma frequency is 2.84 eV along b, 1.72 at 16° from a and 1.38 at 16° from the normal to the ab plane, with a root mean square of 2.08.", "The resistivity times λ is 17.3 × 10⁻¹⁶ Ω m² along b, 38.0 at 15° from a and 52.6 at 15° from the normal to the ab plane, with a harmonic mean of 29.1.", "The mean plasma frequency is 1.46 eV for the majority spin and 1.48 eV for the minority spin, which add in squares. In these sums the two spins have 0.41 and 0.43 states per eV and atom, with root-mean-square velocities of 2.34 and 2.32 × 10⁵ m/s. With one relaxation time, the current's spin polarisation is 2%, in favour of the minority spin.", "The remaining notes are on the crystal's structure and ground state.", "The magnetic order is undecided, since the lowest states are too close to rank with confidence. DFT often gives a metal weak moments that the real one lacks, so this one's may not be real."]}, "run_times": {"this_property": ["r²SCAN single point with band energies, 9 runs (12 atoms, 288 k-points, spin-polarised): from 1.8 min (bands at 320 k-points) to 2.5 min (bands at 457 k-points) on 16 vCPUs (AMD EPYC), summing to 19 min.", "BoltzTraP2, band interpolation and Boltzmann transport, 4 runs (12 atoms): from 4 s (17 bands, 69 irreducible k-points) to 12 s (18 bands, 1,224 irreducible k-points) on 4 vCPUs (AMD EPYC), summing to 28 s.", "Together these used 5.1 vCPU-hours."]}}